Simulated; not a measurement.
{"fragment": "CHCHCCCHCHC", "formula": "C7H4", "face": "Ir(211)", "about": "Part of a network of reactions for the thermal atomic layer deposition of Ir on itself. The slab was cut from the crystal at rev-vdW-DF2's lattice (a = 3.859 Å), and is 8.5 Å thick, with its lowest 50% of atoms held. It has (111) terraces three atoms wide, between (100) steps. In rev-vdW-DF2's tests of this slab with Cl, CO and an adatom, a finer k-mesh than the energies' moved an energy of adsorption by up to 0.008 eV (0.4%), a wider cell (where the site was the same) by 0.009 eV (0.5%), and more held layers by 0.02 eV (1.2%), where the percentages are of those energies' mean size.", "method": "Plane-wave PAW DFT. rev-vdW-DF2 made the structures and vibrations, from starts that learned potentials proposed, and r²SCAN+rVV10, optB88-vdW and RPBE are single points on those structures. optB88-vdW is close kin to rev-vdW-DF2, so their agreement shows little, and RPBE has no dispersion, so it binds large fragments too weakly. A star marks what is adsorbed. Each fragment is alone in its cell on a clean face, where a film that grows is crowded and rough. Energies are electronic, with no zero-point energy unless they say so. The slab is Ir72, with its lowest 36 atoms held, in a cell of 1.09 nm² by 25 Å, with a dipole correction. Its k-mesh is 2×2 shifted for structures and 3×3 shifted for energies, which are extrapolated from a Gaussian smearing of 0.2 eV. Each energy had a search for lower electronic states. rev-vdW-DF2's also tested for a magnet, and the other methods have spin only where it found one. Free molecules and solids were relaxed in rev-vdW-DF2 too, in cells and meshes of their own, and each method has one cutoff for them and the slab. Atoms count as bonded within 1.22 times the sum of their covalent radii plus 0.1 Å, and hollows of different stacking aren't told apart. Wavenumbers are with the slab held still, so by the reduced mass the stretch of a bond to one of its atoms is too low, by up to about half where that atom is much the lighter.", "search": "The learned potential PET-MAD relaxed 112 starts, which were made by docking it at random sites. It then tried 96 changes to the lowest. Another learned potential relaxed 144 more starts. DFT relaxed 5 of the proposed structures.", "known_errors": ["Against 9 binding energies of H, O and small molecules on Ru, Rh and Ir, derived from measurements, the mean absolute error was 0.33 eV (29% of the mean size) in rev-vdW-DF2, 0.49 (43%) in r²SCAN+rVV10, 0.33 (29%) in optB88-vdW and 0.29 (25%) in RPBE. In rev-vdW-DF2, all of them were too strong. RPBE's error is mostly that of NH₃ and two alkanes, which it binds too weakly or not at all. In rev-vdW-DF2, 7 differences between them of over 0.2 eV (0.61 on average) were 25% off, and 100% had the right sign. So rev-vdW-DF2 missed our pass mark (0.2 eV and 25%, with differences under 50% off and 85% right in sign). Trends between faces are barely tested. No measured case had a halogen, a precursor or a large ligand, or was on Mo or a compound.", "A random 75 early fragments were searched again, about three times as hard and from another seed. In rev-vdW-DF2 that found a state over 0.1 eV lower (3% of a mean formation energy) in 6 of them, by at most 0.8 eV. The larger ones among them had had about 50 to 65 starts on PET-MAD, where later ones have 112."], "first_starts_that_became_something_else_on_PET-MAD": {"CCHCHCCCHC* + H*": 5, "cyclo[CCCHCHCCHCH]*": 3, "cyclo[CCCH(CHC)CHCH]*": 3, "CHCCCCHCHC* + H*": 2, "others": 2}, "formation_energy_eV": {"reaction": "7 CH4(g) → CHCHCCCHCHC* + 12 H2(g)", "rev-vdW-DF2": 6.59, "r²SCAN+rVV10": 7.2, "optB88-vdW": 6.81, "RPBE": 9.14, "range": "2.55 eV, 34% of their mean size (0.61 eV without RPBE)", "signs": "agree"}, "in_rev-vdW-DF2": {"bonded": "C to 2 Ir (×4); C to 1 Ir", "bonds_to_the_slab_Å": {"C1–Ir(s)": [1.91, 2.02], "C6–Ir(s)": [2.13, 2.21], "C7–Ir(s)": [2.03, 2.13], "C8–Ir(s)": [2.3], "C10–Ir(s)": [2.1, 2.1]}, "own_bonds_Å": {"C1–C2": 1.42, "C2–C4": 1.38, "C4–C6": 1.46, "C6–C7": 1.47, "C7–C8": 1.43, "C8–C10": 1.48}, "bader_charge_e": -0.77, "bader_charges_e": {"C1": -0.33, "C2": 0.01, "C4": -0.0, "C6": -0.18, "C7": -0.22, "C8": -0.06, "C10": -0.22}, "work_function_eV": {"clean": 5.53, "with_it": 4.81}, "d_band_centre_of_the_bonded_atoms_when_clean_eV": -2.04, "largest_move_of_a_slab_atom_Å": 0.27, "wavenumbers_cm-1": "125 191 278 292 301 380 387 438 458 471 516 535 596 659 715 766 788 861 884 918 995 1091 1120 1156 1163 1217 1340 1367 1419 2980 3009 3055 3082", "poses_and_their_eV_above_it_on_the_structures_mesh": [["C to 2 Ir (×4); C to 1 Ir", 0.0], ["C to 2 Ir (×3); C to 3 Ir; C to 1 Ir", 0.03], ["C to 3 Ir; C to 1 Ir (×2); C to 2 Ir (×2)", 0.05], ["C to 2 Ir; C to 1 Ir (×3)", 0.33], ["C to 3 Ir; C to 1 Ir (×3)", 0.39]], "structure_Å": "C1 0.00 0.00 1.29; C2 0.40 1.06 2.15; H3 1.16 0.93 2.92; C4 -0.17 2.28 1.85; H5 0.09 3.20 2.39; C6 -1.10 2.31 0.73; C7 -2.19 3.26 0.51; C8 -3.25 3.76 1.34; H9 -3.25 3.54 2.41; C10 -4.23 4.76 0.87; H11 -4.56 5.47 1.64; Ir(s) 0.56 -1.38 0.10; Ir(s) -1.58 0.34 0.09; Ir(s) -0.15 2.14 -1.25; Ir(s) -2.19 3.86 -1.43; Ir(s) -3.79 1.93 0.05; Ir(s) -4.30 5.51 -1.09; Ir(s) -5.83 3.71 0.02"}, "run_times": ["a search for a fragment's poses with the learned potential PET-MAD (83 atoms): 589 s on 16 vCPUs (AMD EPYC).", "relaxations with a learned potential, and not DFT (83 atoms): 12 s on one shared H100.", "rev-vdW-DF2 relaxation of a slab, 6 runs (72 to 83 atoms): 37 to 146 s each on 16 vCPUs (AMD EPYC, Intel Xeon).", "rev-vdW-DF2 single point on a slab, with a search for lower electronic states, 4 runs (72 to 83 atoms): 23 to 829 s each on 16 vCPUs (AMD EPYC, Intel Xeon).", "r²SCAN+rVV10 single point on a slab, with a search for lower electronic states, 2 runs (72 to 83 atoms): 120 to 168 s each on 16 vCPUs (AMD EPYC).", "optB88-vdW single point on a slab, with a search for lower electronic states, 2 runs (72 to 83 atoms): 48 to 61 s each on 16 vCPUs (AMD EPYC).", "RPBE single point on a slab, with a search for lower electronic states, 2 runs (72 to 83 atoms): 37 to 60 s each on 16 vCPUs (AMD EPYC).", "rev-vdW-DF2 force constants of an adsorbate by finite differences in the DFT code, 2 runs (83 atoms): 641 to 1,353 s each on 16 vCPUs (AMD EPYC, Intel Xeon)."]}